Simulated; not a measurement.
{"formula": "Pd7InBi2As2", "space_group": "C2/m", "property": "relaxed structure and formation energy", "method": {"name": "r²SCAN", "program": "our DFT code", "known_error": "On compounds other than oxides and halides in our tests, it missed measured formation enthalpies by 0.06 eV per atom and volumes by 1.6% on average. Its competing phases and elements may have used any of our builds. Put on one zero, their energies agreed within 0.13 meV per atom in nine of ten, but about one magnetic run in fifty ended in another state."}, "notes": ["A learned potential took the relaxation's first steps, and DFT finished it. No distortion of lower symmetry was looked for, except any that an order of spins or orbitals brings, so the crystal may be unstable against one.", "The values with spin–orbit coupling rest on a further run, with no atom moved. All the others leave it out. In our tests on six compounds, our DFT code and VASP differed by 0.01 eV per atom on average in the coupling's effect on the formation energy.", "The hull is built from a list of measured and predicted phases of these elements, in the same method. Most of those were relaxed by a learned potential and then loosely by DFT, which in a few left the potential's cell as it was.", "In our tests the cohesive energies of 22 transition metals missed by 0.4 eV per atom on average, and a compound carries its elements' errors in proportion.", "Without spin–orbit coupling, which lowers free atoms of Tl, Pb, Bi and Po, the cohesive energy is too high.", "The states at the Fermi level are averaged over about 0.1 eV.", "A label such as Pd1 counts that element's sites, in the structure's order.", "Our list of phases has no other structure of this formula, so none was compared."], "values": {"formation_energy_eV_per_atom": -0.352, "energy_above_hull_meV_per_atom": 76, "cohesive_energy_eV_per_atom": 3.8, "band_gap_eV": 0.0, "states_at_fermi_level_per_eV_per_atom": 0.42, "unenhanced_sommerfeld_coefficient_mJ_per_K2_per_mol_of_atoms": 0.98, "density_g_per_cm3": 10.26, "volume_Å3_per_atom": 19.26, "magnetic_order": "none", "formation_energy_with_spin_orbit_eV_per_atom": -0.339, "band_gap_with_spin_orbit_eV": 0.0, "states_at_fermi_level_with_spin_orbit_per_eV_per_atom": 0.39, "dimensions_of_bonding": 3, "is_polar": false, "nearest_neighbours_Å": {"Pd–As": 2.46, "Pd–Bi": 2.83, "Pd–In": 2.84}, "neighbours": {"Pd1": "4 In at 2.84 Å and 8 Pd at 2.85 Å [cuboctahedron]", "Pd2": "1 As at 2.47 Å, 5 Bi (2 at 2.83, 2 at 2.85 and 1 at 2.86 Å) and 1 Pd at 3.02 Å", "Pd3": "2 As at 2.46 Å (110° apart), 6 Pd (4 at 2.84 and 2 at 2.85 Å) and 2 In at 2.85 Å", "In": "12 Pd (4 at 2.84 and 8 at 2.85 Å) [cuboctahedron]", "Bi": "5 Pd (2 at 2.83, 2 at 2.85 and 1 at 2.86 Å) and 1 Bi at 3.28 Å", "As": "5 Pd (4 at 2.46 and 1 at 2.47 Å)"}, "lowest_mixture_of_other_formulas": [{"formula": "Pd5InAs", "space_group": "P4/mmm", "share_of_atoms": 0.583, "formation_energy_eV_per_atom": -0.528, "structure_is_from": "the Materials Project"}, {"formula": "PdBi", "space_group": "P6_3/mmc", "share_of_atoms": 0.167, "formation_energy_eV_per_atom": -0.298, "structure_is_from": "the Materials Project"}, {"formula": "PdAs2", "space_group": "Pa-3", "share_of_atoms": 0.125, "formation_energy_eV_per_atom": -0.345, "structure_is_from": "the Materials Project"}, {"formula": "PdBi2", "space_group": "Fm-3m", "share_of_atoms": 0.125, "formation_energy_eV_per_atom": -0.214, "structure_is_from": "Alexandria"}], "energy_above_that_mixture_meV_per_atom": 76}, "structure": {"cell": {"a": 5.683, "b": 5.687, "c": 14.396, "beta": 96.59}, "sites": [["Pd", "2a", 0, 0, 0], ["Pd", "4i", 0.1284, 0, 0.4136], ["Pd", "8j", 0.2085, 0.25, 0.8584], ["In", "2b", 0, 0.5, 0], ["Bi", "4i", 0.3713, 0, 0.5964], ["As", "4i", 0.0706, 0, 0.2409]], "relaxed_in": "r²SCAN", "before_relaxation": {"source": "a calculated one from the Alexandria database", "space_group": "C2/m", "cell": {"a": 5.753, "b": 5.72, "c": 14.228, "beta": 96.92}, "sites": [["Pd", "2a", 0, 0, 0], ["Pd", "4i", 0.1492, 0, 0.4269], ["Pd", "8j", 0.206, 0.2499, 0.8548], ["In", "2b", 0, 0.5, 0], ["Bi", "4i", 0.3738, 0, 0.6125], ["As", "4i", 0.0752, 0, 0.2476]]}}, "notes_on_the_results": {"notes": ["The formation energy is relative to fcc Pd (ferromagnetic in r²SCAN, unlike the real metal; the moments lower that metal by about 10 meV per Pd atom), tetragonal In, rhombohedral Bi and black As (not its usual form).", "The PdBi₂ in the mixture lies 18 meV per atom below a measured form, which is in space group C2/m (COD 9012855).", "No lower state came from starting with parallel spins."]}, "run_times": {"relaxation_and_ground_state": ["The learned potential PET-MAD, first guess at the structure, which DFT may not use (12 atoms): 15 s on 4 vCPUs (AMD EPYC).", "Our DFT code, r²SCAN single point, 2 runs (12 atoms): 21 s (144 k-points, light settings) and 23 s (48 k-points, spin-polarised) on 4 vCPUs (Intel Xeon).", "Our DFT code, r²SCAN single point, 3 runs (12 atoms): from 8 s (144 k-points, spin-polarised, light settings) to 12 s (405 k-points) on 16 vCPUs (AMD EPYC), summing to 29 s.", "Our DFT code, r²SCAN relaxation (12 atoms, 192 k-points, 6 steps): 14 s on 16 vCPUs (AMD EPYC).", "Our DFT code, r²SCAN single point with band energies (12 atoms, 196 k-points, bands at 264 k-points): 29 s on 16 vCPUs (Intel Xeon).", "Our DFT code, r²SCAN single point with density of states (12 atoms, 98 k-points, 784-point k-mesh for the density of states): 12 s on 16 vCPUs (AMD EPYC).", "Our DFT code, r²SCAN+SOC single point with density of states (12 atoms, 98 k-points, 784-point k-mesh for the density of states): 52 s on 16 vCPUs (AMD EPYC).", "Together these used 40 vCPU-minutes."]}}